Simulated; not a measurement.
{"material": "amorphous Fe₈₁B₁₀Co₉", "nominal_atomic_percent": {"B": 10.0, "Co": 9.0, "Fe": 81.0}, "how_its_cells_were_made": "The learned potential PET-OMat-S 1.0 cooled 4 melts of about 100 atoms (starting temperature 2800 to 3100 K) at 77 to 84 K/ps, with its pressure corrected to DFT's, to 45% of their starting temperature, and then to 300 K in a few ps. VASP, in r²SCAN at one k-point, with collinear spin from a ferromagnetic start, then relaxed each glass's atoms and volume at 0 K. So fast a quench leaves more disorder than a real glass has, and the composition may really crystallise or unmix.", "cell": "Number 2 of 4. One cell's values scatter about the glass's.", "atoms_in_the_cell": {"B": 11, "Co": 9, "Fe": 82}, "structure": {"method": "A learned potential's quench, relaxed in r²SCAN by VASP.", "cubic_cell_side_angstrom": 10.476, "positions_angstrom": {"B": [[4.46, 4.47, 4.75], [0.63, 1.55, 2.44], [4.03, 1.02, 8.52], [6.01, 1.94, 3.03], [10.28, 0.65, 3.67], [0.96, 7.77, 2.59], [5.16, 6.7, 8.59], [0.14, 4.52, 9.17], [3.25, 3.49, 10.42], [0.35, 1.0, 8.76], [6.77, 9.5, 4.57]], "Co": [[6.66, 6.36, 2.42], [2.16, 5.1, 9.8], [4.53, 10.07, 9.94], [9.78, 2.59, 1.3], [1.73, 7.86, 9.13], [4.07, 8.72, 7.99], [6.1, 0.91, 5.02], [8.26, 4.28, 1.85], [4.46, 2.86, 1.59]], "Fe": [[2.03, 8.95, 6.8], [6.42, 4.31, 0.34], [10.43, 8.53, 0.91], [1.53, 4.49, 7.65], [5.21, 2.17, 9.89], [8.33, 6.25, 0.57], [10.13, 6.6, 9.5], [7.2, 2.14, 1.25], [7.85, 7.65, 4.49], [8.07, 2.39, 3.68], [0.9, 10.29, 5.2], [9.16, 0.23, 1.88], [7.99, 5.07, 3.94], [3.08, 8.2, 2.48], [9.48, 5.2, 7.62], [3.83, 7.36, 10.09], [1.69, 6.8, 0.91], [7.73, 1.62, 6.55], [5.96, 7.44, 6.8], [2.5, 9.34, 0.37], [2.87, 3.9, 3.53], [5.83, 6.05, 4.72], [9.22, 1.15, 10.05], [4.9, 0.51, 1.68], [1.45, 5.72, 3.07], [4.34, 2.18, 4.25], [7.34, 2.01, 9.07], [9.9, 8.47, 5.94], [6.36, 3.55, 5.29], [9.96, 1.88, 5.35], [0.76, 6.86, 7.12], [3.85, 5.21, 1.2], [3.78, 7.56, 5.51], [7.44, 9.32, 6.46], [10.03, 6.11, 5.06], [5.04, 5.12, 6.86], [3.46, 0.82, 6.44], [5.86, 0.25, 7.94], [5.04, 9.52, 5.91], [1.73, 1.89, 4.34], [0.11, 4.9, 0.84], [7.19, 6.04, 8.74], [6.91, 0.07, 2.81], [7.21, 3.9, 7.72], [1.77, 3.25, 1.51], [8.62, 10.42, 4.69], [3.14, 2.89, 8.4], [9.92, 0.14, 7.07], [6.86, 10.47, 0.15], [5.93, 6.63, 0.21], [1.0, 2.75, 9.69], [0.76, 3.96, 5.53], [9.6, 6.48, 2.61], [7.65, 5.87, 6.24], [3.07, 1.41, 10.47], [6.23, 8.51, 9.05], [2.18, 0.1, 8.62], [8.68, 7.74, 7.83], [8.33, 8.49, 10.2], [9.66, 2.71, 7.86], [5.36, 8.39, 3.67], [1.36, 1.88, 7.02], [5.27, 2.44, 7.26], [5.34, 8.65, 1.27], [3.21, 3.37, 6.03], [8.13, 10.2, 8.5], [8.76, 3.88, 9.91], [7.83, 8.4, 2.06], [5.8, 4.13, 2.96], [3.19, 6.44, 7.77], [10.29, 3.74, 3.35], [2.49, 5.63, 5.45], [1.54, 7.87, 4.56], [3.93, 6.15, 3.38], [3.28, 9.96, 4.26], [9.87, 8.78, 3.51], [8.8, 3.82, 5.74], [2.78, 1.22, 2.36], [4.67, 4.75, 9.26], [10.48, 9.36, 9.09], [1.28, 9.93, 2.74], [0.87, 0.65, 0.52]]}}, "density": {"method": "The volume that VASP's r²SCAN gave after the learned potential's quench.", "known_error": "Against 31 measured amorphous metals it was 3% high on average, and its root-mean-square error in a change was 9%.", "g_per_cm3": 7.55}}